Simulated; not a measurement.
{"series": "TiH(CH3)Cl2* + H* → Ti(CH3)Cl2* + H2*, on the clean faces of conductors", "what_changes": "the face", "about": "These values are gathered from the members' own records, and the series may have further members that aren't given here. A pair of members is compared in the methods that have both. The methods disagree on it if two put it in opposite orders, each by more than any stated margin, and it's otherwise too close to tell if one is within that margin. Signs are counted likewise. A percentage is null where the mean size is within the margin. Agreement between methods doesn't show that they're right.", "quantities": [{"quantity": "the reaction's energy, in eV", "methods_and_checks": ["Plane-wave PAW DFT. rev-vdW-DF2 made the structures and vibrations, from starts that learned potentials proposed, and r²SCAN+rVV10, optB88-vdW and RPBE are single points on those structures. optB88-vdW is close kin to rev-vdW-DF2, so their agreement shows little, and RPBE has no dispersion, so it binds large fragments too weakly. A star marks what is adsorbed. Each fragment is alone in its cell on a clean face, where a film that grows is crowded and rough. Energies are electronic, with no zero-point energy unless they say so. Against 9 binding energies of H, O and small molecules on Ru, Rh and Ir, derived from measurements, the mean absolute error was 0.33 eV (29% of the mean size) in rev-vdW-DF2, 0.49 (43%) in r²SCAN+rVV10, 0.33 (29%) in optB88-vdW and 0.29 (25%) in RPBE. In rev-vdW-DF2, all of them were too strong. RPBE's error is mostly that of NH₃ and two alkanes, which it binds too weakly or not at all. In rev-vdW-DF2, 7 differences between them of over 0.2 eV (0.61 on average) were 25% off, and 100% had the right sign. So rev-vdW-DF2 missed our pass mark (0.2 eV and 25%, with differences under 50% off and 85% right in sign). Trends between faces are barely tested. No measured case had a halogen, a precursor or a large ligand, or was on Mo or a compound. In all 26 whole reactions that were checked against tabulated enthalpies (of metal halides, carbonyls and RuO₄), all four methods put the way from the gaseous precursor to the film too far uphill, by a mean 1.6 to 1.9 eV a molecule (47% to 57% of the mean size). Their spread doesn't show this error, and how it's shared among the steps is unknown."], "members": [{"member": "Al₃Ti(110)", "note": "Ti(CH3)Cl2* has a moment in r²SCAN+rVV10 that differs from rev-vdW-DF2's by over 2 μB, so that energy may include the slab's own magnetism.", "rev-vdW-DF2": 0.66, "r²SCAN+rVV10": 0.63, "optB88-vdW": 0.64, "RPBE": 0.39}, {"member": "γ-TiAl(110)", "note": "Ti(CH3)Cl2* has a moment, but r²SCAN+rVV10 would make the whole slab a magnet. So that method ran without spin, and its energy includes rev-vdW-DF2's change with spin, of -0.01 eV. Ti(CH3)Cl2* has a moment in RPBE that differs from rev-vdW-DF2's by over 2 μB, so that energy may include the slab's own magnetism.", "rev-vdW-DF2": 1.09, "r²SCAN+rVV10": 1.26, "optB88-vdW": 1.08, "RPBE": 0.81}], "agreement": {"margin": 0.05, "all methods but RPBE": {"on_each_member's_sign": {"agree": 2, "disagree": 0}, "on_each_pair's_order": {"agree": 1, "disagree": 0}}, "all methods": {"on_each_member's_sign": {"agree": 2, "disagree": 0}, "on_each_pair's_order": {"agree": 1, "disagree": 0}}, "r²SCAN+rVV10 against rev-vdW-DF2": {"on_each_member's_sign": {"agree": 2, "disagree": 0}, "on_each_pair's_order": {"agree": 1, "disagree": 0}, "mean_difference": 0.07, "mean_absolute_difference_as_percent_of_the_mean_size": 11.4, "mean_absolute_difference_in_changes_between_members_as_percent_of_their_mean_size": 46.5}, "optB88-vdW against rev-vdW-DF2": {"on_each_member's_sign": {"agree": 2, "disagree": 0}, "on_each_pair's_order": {"agree": 1, "disagree": 0}, "mean_difference": -0.015, "mean_absolute_difference_as_percent_of_the_mean_size": 1.7, "mean_absolute_difference_in_changes_between_members_as_percent_of_their_mean_size": 2.3}, "RPBE against rev-vdW-DF2": {"on_each_member's_sign": {"agree": 2, "disagree": 0}, "on_each_pair's_order": {"agree": 1, "disagree": 0}, "mean_difference": -0.275, "mean_absolute_difference_as_percent_of_the_mean_size": 31.4, "mean_absolute_difference_in_changes_between_members_as_percent_of_their_mean_size": 2.3}}}, {"quantity": "the barrier, as the rise from the reactants to the highest of them, the top and the products, in eV", "methods_and_checks": ["Plane-wave PAW DFT. rev-vdW-DF2 made the structures and vibrations, from starts that learned potentials proposed, and r²SCAN+rVV10, optB88-vdW and RPBE are single points on those structures. optB88-vdW is close kin to rev-vdW-DF2, so their agreement shows little, and RPBE has no dispersion, so it binds large fragments too weakly. A star marks what is adsorbed. Each fragment is alone in its cell on a clean face, where a film that grows is crowded and rough. Energies are electronic, with no zero-point energy unless they say so. Against 15 barriers of small molecules on Ru, Rh, Ir and NiAl, derived from measurements (three are those of functionals that match molecular beams, one of them RPBE), the mean absolute error was 0.41 eV (46% of the mean size) in rev-vdW-DF2, 0.50 (55%) in r²SCAN+rVV10, 0.35 (39%) in optB88-vdW and 0.16 (18%) in RPBE. On average rev-vdW-DF2 put the 7 from the gas 0.56 eV (77%) too low, the 5 splittings on the surface 0.29 eV (31%) too low and the 3 recombinations 0.28 eV (22%) too high. In rev-vdW-DF2, 29 differences between them of over 0.2 eV (0.87 on average) were 58% off, and 86% had the right sign. So rev-vdW-DF2 missed our pass mark (0.2 eV and 25%, with differences under 50% off and 85% right in sign). RPBE met it. Trends between faces are barely tested. No measured case had a halogen, a precursor or a large ligand, or was on Mo or a silicide. In all 26 whole reactions that were checked against tabulated enthalpies (of metal halides, carbonyls and RuO₄), all four methods put the way from the gaseous precursor to the film too far uphill, by a mean 1.6 to 1.9 eV a molecule (47% to 57% of the mean size). Their spread doesn't show this error, and how it's shared among the steps is unknown."], "members": [{"member": "Al₃Ti(110)", "note": "Ti(CH3)Cl2* has a moment in r²SCAN+rVV10 that differs from rev-vdW-DF2's by over 2 μB, so that energy may include the slab's own magnetism. ", "rev-vdW-DF2": 0.95, "r²SCAN+rVV10": 0.97, "optB88-vdW": 0.96, "RPBE": 0.83}, {"member": "γ-TiAl(110)", "note": "Ti(CH3)Cl2* has a moment, but r²SCAN+rVV10 would make the whole slab a magnet. So that method ran without spin, and its energy includes rev-vdW-DF2's change with spin, of -0.01 eV. Ti(CH3)Cl2* has a moment in RPBE that differs from rev-vdW-DF2's by over 2 μB, so that energy may include the slab's own magnetism. ", "rev-vdW-DF2": 1.57, "r²SCAN+rVV10": 1.64, "optB88-vdW": 1.57, "RPBE": 1.45}], "agreement": {"margin": 0.05, "all methods but RPBE": {"on_each_member's_sign": {"agree": 2, "disagree": 0}, "on_each_pair's_order": {"agree": 1, "disagree": 0}}, "all methods": {"on_each_member's_sign": {"agree": 2, "disagree": 0}, "on_each_pair's_order": {"agree": 1, "disagree": 0}}, "r²SCAN+rVV10 against rev-vdW-DF2": {"on_each_member's_sign": {"agree": 2, "disagree": 0}, "on_each_pair's_order": {"agree": 1, "disagree": 0}, "mean_difference": 0.045, "mean_absolute_difference_as_percent_of_the_mean_size": 3.6, "mean_absolute_difference_in_changes_between_members_as_percent_of_their_mean_size": 8.1}, "optB88-vdW against rev-vdW-DF2": {"on_each_member's_sign": {"agree": 2, "disagree": 0}, "on_each_pair's_order": {"agree": 1, "disagree": 0}, "mean_difference": 0.005, "mean_absolute_difference_as_percent_of_the_mean_size": 0.4, "mean_absolute_difference_in_changes_between_members_as_percent_of_their_mean_size": 1.6}, "RPBE against rev-vdW-DF2": {"on_each_member's_sign": {"agree": 2, "disagree": 0}, "on_each_pair's_order": {"agree": 1, "disagree": 0}, "mean_difference": -0.12, "mean_absolute_difference_as_percent_of_the_mean_size": 9.5, "mean_absolute_difference_in_changes_between_members_as_percent_of_their_mean_size": 0.0}}}]}